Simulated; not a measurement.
{"formula": "ZrC", "space_group": "Fm-3m", "property": "Bader charges", "method": {"name": "r²SCAN, with Bader's analysis of the density", "program": "our DFT code", "known_error": "In our tests on over 100 crystals, our DFT code's and VASP's mean charges of an element differed by 0.01 e in the median, and by about 0.3 e at most, in perchlorates, where our DFT code's match a calculation with all the electrons."}, "notes": ["A Bader charge is not an oxidation state: in a salt it's usually smaller, and in an alloy it also counts how the atoms share the space.", "Our own script averages the atoms' charges, and gives any maximum of the density on a bond between two like atoms of a non-metal or metalloid to those atoms.", "Electrons between the atoms, as in an electride, count as an atom's unless the density has a maximum there."], "structure": {"cell": {"a": 4.711}, "sites": [["Zr", "4a", 0, 0, 0], ["C", "4b", 0.5, 0.5, 0.5]], "relaxed_in": "r²SCAN", "starting_structure": "a measured one from the Crystallography Open Database"}, "values": {"mean_charges_e": {"Zr": 2.0, "C": -2.0}, "mean_basin_volumes_Å3": {"Zr": 11.5, "C": 14.6}}, "ground_state": {"method": "r²SCAN", "program": "our DFT code", "energy_above_hull_meV_per_atom": 0, "magnetic_order": "none"}, "run_times": {"this_property": ["Our DFT code, r²SCAN single point with Bader charges (2 atoms, 20×20×20 k-mesh): 5 s on 4 vCPUs (AMD EPYC)."]}}